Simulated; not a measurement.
{"formula": "MoB2O6", "space_group": "Ibam", "property": "elastic stiffness", "method": {"name": "r²SCAN, from the stresses under strains of about 1% with the atoms relaxed, at 0 K", "program": "dft", "known_error": "In our tests of r²SCAN on semiconductors and insulators without moments, the bulk modulus was typically 6% from the measured one (167 crystals), and the shear modulus 4%, mostly too high (57)."}, "notes": ["The constants are the independent ones, in Voigt's notation, with x along a and y in the plane of a and b.", "The first three moduli are a polycrystal's, as Hill's means of Reuss's and Voigt's bounds, and they give the sound speeds and the Debye temperature. The hydrostatic bulk modulus is a single crystal's, in the limit of zero pressure. The minimum conductivity is Cahill's estimate of what vibrations alone would carry in the same solid fully disordered, at high temperature, and isn't the crystal's.", "An elastically stable crystal can still have unstable vibrations.", "The remaining notes are on the crystal's structure and ground state.", "The gap in r²SCAN is typically 20 to 30% too narrow, by our tests."], "caution": "Some of these results are doubtful; see the notes after them.", "structure": {"cell": {"a": 4.384, "b": 10.228, "c": 8.941}, "sites": [["Mo", "4a", 0, 0, 0.25], ["B", "8j", 0.1539, 0.1872, 0], ["O", "8j", 0.1673, 0.7994, 0], ["O", "16k", 0.2355, 0.0983, 0.1349]], "relaxed_in": "r²SCAN", "starting_structure": "a calculated one from the Alexandria database"}, "values": {"bulk_modulus_GPa": 62.9, "shear_modulus_GPa": 32.6, "young_modulus_GPa": 83.3, "poisson_ratio": 0.28, "elastically_stable": true, "elastic_constants_GPa": {"C11": 129, "C12": 6.2, "C13": 10.2, "C22": 126, "C23": 55.3, "C33": 188, "C44": 19.5, "C55": 16.3, "C66": 28.6}, "density_g_per_cm3": 3.54, "hydrostatic_bulk_modulus_GPa": 60.6, "bulk_modulus_bounds_GPa": [60.6, 65.3], "shear_modulus_bounds_GPa": [27.4, 37.7], "universal_anisotropy_index": 1.9, "bulk_over_shear_modulus": 1.93, "young_moduli_along_x_y_z_GPa": [129, 110, 164], "linear_compressibilities_along_x_y_z_per_TPa": [7.19, 6.21, 3.1], "longitudinal_sound_speed_km_per_s": 5.48, "transverse_sound_speed_km_per_s": 3.03, "mean_sound_speed_km_per_s": 3.38, "debye_temperature_K": 451, "minimum_lattice_thermal_conductivity_W_per_m_K": 1.3}, "ground_state": {"method": "r²SCAN", "program": "dft", "energy_above_hull_meV_per_atom": 95, "magnetic_order": "none"}, "notes_on_the_results": {"notes": ["The crystal is so anisotropic that its polycrystal's shear modulus, and what follows from that, is only a rough guide."]}, "run_times": {"this_property": ["r²SCAN relaxation in a fixed cell for the elastic constants, 7 runs (18 atoms, 135 k-points): from 14 s (2 steps) to 32 s (7 steps) on 16 vCPUs (Intel Xeon), summing to 2.5 min."]}}